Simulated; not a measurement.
{"material": "amorphous B₀.₉La₀.₁O₁.₅ on GaN", "family": "amorphous insulators on GaN and silicon carbide", "design": {"channel": "GaN", "host": "B", "guest": "La", "share": 0.1, "nitrogen": 0}, "what": "one periodic stack of amorphous B₀.₉La₀.₁O₁.₅ and GaN(0001), with two interfaces", "formula": "Ga120La5B47H18N120O87", "method": "Quenched from the melt with the learned potential PET-MAD, and partly relaxed in r²SCAN with the channel's inner planes held. The barriers use this stack's line-up, HSE06 edges for the channel, and dielectric-dependent PBE0 edges for the vibrating glass. The channel is two mirrored halves, whose backs are capped with hydrogen and face each other across a gap.", "check_against_measurements": {"summary": "Barriers for holes were compared with 18 photoemission values from three groups, mostly of simple oxides on GaN. A change of insulator within one group's values was 0.63 eV off, against 1.03 eV for predicting no change, but among the metal oxides alone it was hardly better than predicting no change. Barriers for electrons failed the same check (1.6 eV off, no better than no change), and oxynitrides, the interface's own dipole and the other properties are unchecked.", "properties": {"barrier for holes": {"bar": "missed, with an error in a change of 0.63 eV, where 0.5 was allowed and predicting no change gives 1.03", "least_change_taken_as_resolved": "0.65 eV"}}, "failed": {"barrier for electrons": "an error in a change of 1.63 eV, against a bar of 0.50 and 1.60 for predicting no change"}}, "known_limit": "Against 12 measured cases on GaN and SiC, ten of this method's conduction edges were within about 0.8 eV, as often high as low. MgO's was about 3 eV too low, and that of an oxide of Al and Ti 1.5 eV too high. So a change in the barrier for electrons between insulators was no better than predicting none.", "caveats": ["By our own rule, a cell is partly crystallised if its cations' strongest Bragg peak is over half a perfect crystal's. Glassy ones have 0.15 to 0.4 of it, and some lie between.", "The hybrid's gaps of these glasses can miss those of real films by about 2 eV either way. Silica's is 9.9 eV against a measured 8.9 (Afanas'ev and Stesmans, 2000), and MgO's barriers on GaN are 2.3 eV for holes and 0.1 for electrons, against a measured 1.2 and 2.8 (Supardan and colleagues, 2019)."], "quench_ps": 13.8, "partly_crystallised": false, "strongest_bragg_peak_of_the_cations": 0.121, "barriers_ev": {"electrons": 3.953, "holes": 1.605}, "r2scan_gap_at_one_k_point_ev": 2.003, "largest_force_left_ev_angstrom": 0.483, "structure_from_learned_potential": {"lattice_angstrom": [[9.567, 5.524, 0.0], [-9.567, 5.524, 0.0], [0.0, 0.0, 47.688]], "sites_fractional": [["Ga", 0.0038, 0.4943, 0.5892], ["Ga", 0.1689, 0.831, 0.5904], ["Ga", 0.9868, 0.9929, 0.5884], ["Ga", 0.1652, 0.3332, 0.5851], ["Ga", 0.3377, 0.6745, 0.5883], ["Ga", 0.3296, 0.1727, 0.5878], ["Ga", 0.5019, 0.5016, 0.59], ["Ga", 0.6636, 0.8319, 0.5851], ["Ga", 0.5025, 0.0037, 0.586], ["Ga", 0.6632, 0.3261, 0.5882], ["Ga", 0.8323, 0.662, 0.5906], ["Ga", 0.8318, 0.1632, 0.5858], ["N", 0.1669, 0.665, 0.5753], ["N", 0.3323, 0.0035, 0.5764], ["N", 0.1571, 0.1603, 0.5743], ["N", 0.3351, 0.5043, 0.5759], ["N", 0.4988, 0.8353, 0.5731], ["N", 0.5005, 0.3362, 0.5751], ["N", 0.6684, 0.6661, 0.5754], ["N", 0.8282, 0.9963, 0.5718], ["N", 0.6676, 0.166, 0.573], ["N", 0.8344, 0.4945, 0.5765], ["N", 0.0009, 0.8304, 0.5771], ["N", 0.9977, 0.3293, 0.5733], ["Ga", 0.1665, 0.6663, 0.5343], ["Ga", 0.3325, 0.0002, 0.5344], ["Ga", 0.1646, 0.1648, 0.5336], ["Ga", 0.3346, 0.5015, 0.5342], ["Ga", 0.4999, 0.8335, 0.5328], ["Ga", 0.5005, 0.3342, 0.5342], ["Ga", 0.6674, 0.6662, 0.5342], ["Ga", 0.8333, 0.9999, 0.5324], ["Ga", 0.6672, 0.1669, 0.5329], ["Ga", 0.8338, 0.4992, 0.5349], ["Ga", 0.0, 0.8327, 0.5351], ["Ga", 0.9992, 0.333, 0.5331], ["N", 0.0, 0.5, 0.5205], ["N", 0.1667, 0.8333, 0.5205], ["N", 0.0, 0.0, 0.5205], ["N", 0.1667, 0.3333, 0.5205], ["N", 0.3333, 0.6667, 0.5205], ["N", 0.3333, 0.1667, 0.5205], ["N", 0.5, 0.5, 0.5205], ["N", 0.6667, 0.8333, 0.5205], ["N", 0.5, 0.0, 0.5205], ["N", 0.6667, 0.3333, 0.5205], ["N", 0.8333, 0.6667, 0.5205], ["N", 0.8333, 0.1667, 0.5205], ["Ga", 0.0, 0.5, 0.4794], ["Ga", 0.1667, 0.8333, 0.4794], ["Ga", 0.0, 0.0, 0.4794], ["Ga", 0.1667, 0.3333, 0.4794], ["Ga", 0.3333, 0.6667, 0.4794], ["Ga", 0.3333, 0.1667, 0.4794], ["Ga", 0.5, 0.5, 0.4794], ["Ga", 0.6667, 0.8333, 0.4794], ["Ga", 0.5, 0.0, 0.4794], ["Ga", 0.6667, 0.3333, 0.4794], ["Ga", 0.8333, 0.6667, 0.4794], ["Ga", 0.8333, 0.1667, 0.4794], ["N", 0.1667, 0.6667, 0.466], ["N", 0.3333, 1.0, 0.466], ["N", 0.1667, 0.1667, 0.466], ["N", 0.3333, 0.5, 0.466], ["N", 0.5, 0.8333, 0.466], ["N", 0.5, 0.3333, 0.466], ["N", 0.6667, 0.6667, 0.466], ["N", 0.8333, 1.0, 0.466], ["N", 0.6667, 0.1667, 0.466], ["N", 0.8333, 0.5, 0.466], ["N", 0.0, 0.8333, 0.466], ["N", 1.0, 0.3333, 0.466], ["Ga", 0.1667, 0.6667, 0.425], ["Ga", 0.3333, 1.0, 0.425], ["Ga", 0.1667, 0.1667, 0.425], ["Ga", 0.3333, 0.5, 0.425], ["Ga", 0.5, 0.8333, 0.425], ["Ga", 0.5, 0.3333, 0.425], ["Ga", 0.6667, 0.6667, 0.425], ["Ga", 0.8333, 1.0, 0.425], ["Ga", 0.6667, 0.1667, 0.425], ["Ga", 0.8333, 0.5, 0.425], ["Ga", 0.0, 0.8333, 0.425], ["Ga", 1.0, 0.3333, 0.425], ["N", 0.0, 0.5, 0.4115], ["N", 0.1667, 0.8333, 0.4115], ["N", 0.0, 0.0, 0.4115], ["N", 0.1667, 0.3333, 0.4115], ["N", 0.3333, 0.6667, 0.4115], ["N", 0.3333, 0.1667, 0.4115], ["N", 0.5, 0.5, 0.4115], ["N", 0.6667, 0.8333, 0.4115], ["N", 0.5, 0.0, 0.4115], ["N", 0.6667, 0.3333, 0.4115], ["N", 0.8333, 0.6667, 0.4115], ["N", 0.8333, 0.1667, 0.4115], ["Ga", 0.0, 0.5, 0.3705], ["Ga", 0.1667, 0.8333, 0.3705], ["Ga", 0.0, 0.0, 0.3705], ["Ga", 0.1667, 0.3333, 0.3705], ["Ga", 0.3333, 0.6667, 0.3705], ["Ga", 0.3333, 0.1667, 0.3705], ["Ga", 0.5, 0.5, 0.3705], ["Ga", 0.6667, 0.8333, 0.3705], ["Ga", 0.5, 0.0, 0.3705], ["Ga", 0.6667, 0.3333, 0.3705], ["Ga", 0.8333, 0.6667, 0.3705], ["Ga", 0.8333, 0.1667, 0.3705], ["N", 0.1667, 0.6667, 0.3571], ["N", 0.3333, 1.0, 0.3571], ["N", 0.1667, 0.1667, 0.3571], ["N", 0.3333, 0.5, 0.3571], ["N", 0.5, 0.8333, 0.3571], ["N", 0.5, 0.3333, 0.3571], ["N", 0.6667, 0.6667, 0.3571], ["N", 0.8333, 1.0, 0.3571], ["N", 0.6667, 0.1667, 0.3571], ["N", 0.8333, 0.5, 0.3571], ["N", 0.0, 0.8333, 0.3571], ["N", 1.0, 0.3333, 0.3571], ["H", 0.3333, 1.0, 0.3357], ["H", 0.1667, 0.1667, 0.3357], ["H", 0.3333, 0.5, 0.3357], ["H", 0.5, 0.8333, 0.3357], ["H", 0.6667, 0.6667, 0.3357], ["H", 0.6667, 0.1667, 0.3357], ["H", 0.8333, 0.5, 0.3357], ["H", 0.0, 0.8333, 0.3357], ["H", 1.0, 0.3333, 0.3357], ["Ga", 0.9984, 0.4953, 0.0034], ["Ga", 0.1723, 0.8335, 0.0002], ["Ga", 0.9949, 0.9965, 0.0], ["Ga", 0.1604, 0.3286, 0.0002], ["Ga", 0.3273, 0.6618, 0.9978], ["Ga", 0.3285, 0.1707, 0.001], ["Ga", 0.5054, 0.5053, 0.0031], ["Ga", 0.6595, 0.8182, 0.9991], ["Ga", 0.4932, 0.9952, 0.0023], ["Ga", 0.661, 0.3322, 0.0027], ["Ga", 0.8453, 0.6564, 0.9974], ["Ga", 0.8187, 0.1595, 0.9992], ["N", 0.1651, 0.6638, 0.0144], ["N", 0.3322, 0.006, 0.0143], ["N", 0.1586, 0.1635, 0.0138], ["N", 0.333, 0.4975, 0.0129], ["N", 0.4947, 0.8265, 0.0123], ["N", 0.4943, 0.334, 0.0151], ["N", 0.68, 0.6629, 0.0136], ["N", 0.8226, 0.9923, 0.0119], ["N", 0.6576, 0.1638, 0.0149], ["N", 0.8327, 0.4935, 0.0151], ["N", 0.0017, 0.8311, 0.0118], ["N", 0.9902, 0.323, 0.0139], ["Ga", 0.1673, 0.6669, 0.0547], ["Ga", 0.3331, 0.0012, 0.0549], ["Ga", 0.1656, 0.1664, 0.0546], ["Ga", 0.333, 0.4999, 0.0543], ["Ga", 0.499, 0.8317, 0.054], ["Ga", 0.499, 0.3331, 0.0554], ["Ga", 0.6697, 0.6666, 0.0545], ["Ga", 0.8317, 0.9991, 0.0537], ["Ga", 0.6661, 0.1667, 0.0551], ["Ga", 0.8334, 0.5002, 0.0552], ["Ga", 0.0001, 0.8326, 0.0536], ["Ga", 0.9983, 0.3314, 0.0547], ["N", 0.0, 0.5, 0.0679], ["N", 0.1667, 0.8333, 0.0679], ["N", 0.0, 0.0, 0.0679], ["N", 0.1667, 0.3333, 0.0679], ["N", 0.3333, 0.6667, 0.0679], ["N", 0.3333, 0.1667, 0.0679], ["N", 0.5, 0.5, 0.0679], ["N", 0.6667, 0.8333, 0.0679], ["N", 0.5, 0.0, 0.0679], ["N", 0.6667, 0.3333, 0.0679], ["N", 0.8333, 0.6667, 0.0679], ["N", 0.8333, 0.1667, 0.0679], ["Ga", 0.0, 0.5, 0.1089], ["Ga", 0.1667, 0.8333, 0.1089], ["Ga", 0.0, 0.0, 0.1089], ["Ga", 0.1667, 0.3333, 0.1089], ["Ga", 0.3333, 0.6667, 0.1089], ["Ga", 0.3333, 0.1667, 0.1089], ["Ga", 0.5, 0.5, 0.1089], ["Ga", 0.6667, 0.8333, 0.1089], ["Ga", 0.5, 0.0, 0.1089], ["Ga", 0.6667, 0.3333, 0.1089], ["Ga", 0.8333, 0.6667, 0.1089], ["Ga", 0.8333, 0.1667, 0.1089], ["N", 0.1667, 0.6667, 0.1223], ["N", 0.3333, 1.0, 0.1223], ["N", 0.1667, 0.1667, 0.1223], ["N", 0.3333, 0.5, 0.1223], ["N", 0.5, 0.8333, 0.1223], ["N", 0.5, 0.3333, 0.1223], ["N", 0.6667, 0.6667, 0.1223], ["N", 0.8333, 1.0, 0.1223], ["N", 0.6667, 0.1667, 0.1223], ["N", 0.8333, 0.5, 0.1223], ["N", 0.0, 0.8333, 0.1223], ["N", 1.0, 0.3333, 0.1223], ["Ga", 0.1667, 0.6667, 0.1634], ["Ga", 0.3333, 1.0, 0.1634], ["Ga", 0.1667, 0.1667, 0.1634], ["Ga", 0.3333, 0.5, 0.1634], ["Ga", 0.5, 0.8333, 0.1634], ["Ga", 0.5, 0.3333, 0.1634], ["Ga", 0.6667, 0.6667, 0.1634], ["Ga", 0.8333, 1.0, 0.1634], ["Ga", 0.6667, 0.1667, 0.1634], ["Ga", 0.8333, 0.5, 0.1634], ["Ga", 0.0, 0.8333, 0.1634], ["Ga", 1.0, 0.3333, 0.1634], ["N", 0.0, 0.5, 0.1768], ["N", 0.1667, 0.8333, 0.1768], ["N", 0.0, 0.0, 0.1768], ["N", 0.1667, 0.3333, 0.1768], ["N", 0.3333, 0.6667, 0.1768], ["N", 0.3333, 0.1667, 0.1768], ["N", 0.5, 0.5, 0.1768], ["N", 0.6667, 0.8333, 0.1768], ["N", 0.5, 0.0, 0.1768], ["N", 0.6667, 0.3333, 0.1768], ["N", 0.8333, 0.6667, 0.1768], ["N", 0.8333, 0.1667, 0.1768], ["Ga", 0.0, 0.5, 0.2178], ["Ga", 0.1667, 0.8333, 0.2178], ["Ga", 0.0, 0.0, 0.2178], ["Ga", 0.1667, 0.3333, 0.2178], ["Ga", 0.3333, 0.6667, 0.2178], ["Ga", 0.3333, 0.1667, 0.2178], ["Ga", 0.5, 0.5, 0.2178], ["Ga", 0.6667, 0.8333, 0.2178], ["Ga", 0.5, 0.0, 0.2178], ["Ga", 0.6667, 0.3333, 0.2178], ["Ga", 0.8333, 0.6667, 0.2178], ["Ga", 0.8333, 0.1667, 0.2178], ["N", 0.1667, 0.6667, 0.2313], ["N", 0.3333, 1.0, 0.2313], ["N", 0.1667, 0.1667, 0.2313], ["N", 0.3333, 0.5, 0.2313], ["N", 0.5, 0.8333, 0.2313], ["N", 0.5, 0.3333, 0.2313], ["N", 0.6667, 0.6667, 0.2313], ["N", 0.8333, 1.0, 0.2313], ["N", 0.6667, 0.1667, 0.2313], ["N", 0.8333, 0.5, 0.2313], ["N", 0.0, 0.8333, 0.2313], ["N", 1.0, 0.3333, 0.2313], ["H", 0.3333, 1.0, 0.2527], ["H", 0.1667, 0.1667, 0.2527], ["H", 0.3333, 0.5, 0.2527], ["H", 0.5, 0.8333, 0.2527], ["H", 0.6667, 0.6667, 0.2527], ["H", 0.6667, 0.1667, 0.2527], ["H", 0.8333, 0.5, 0.2527], ["H", 0.0, 0.8333, 0.2527], ["H", 1.0, 0.3333, 0.2527], ["O", 0.1638, 0.3534, 0.775], ["B", 0.143, 0.6392, 0.8204], ["O", 0.3494, 0.0976, 0.7897], ["O", 0.5752, 0.4009, 0.9224], ["O", 0.6824, 0.8379, 0.9282], ["O", 0.6545, 0.8802, 0.6241], ["O", 0.9167, 0.01, 0.9153], ["B", 0.2155, 0.7231, 0.6949], ["O", 0.4192, 0.4643, 0.6729], ["O", 0.0687, 0.6757, 0.8751], ["B", 0.6138, 0.3357, 0.9418], ["B", 0.1502, 0.4835, 0.9599], ["B", 0.629, 0.1268, 0.9522], ["O", 0.1557, 0.8076, 0.7006], ["O", 0.3867, 0.7638, 0.6261], ["O", 0.6214, 0.2643, 0.6246], ["B", 0.2684, 0.7631, 0.6413], ["La", 0.2514, 0.4482, 0.8201], ["O", 0.878, 0.0272, 0.7345], ["O", 0.6909, 0.91, 0.7025], ["B", 0.0444, 0.7467, 0.7206], ["B", 0.1725, 0.1671, 0.6871], ["B", 0.5853, 0.5064, 0.8473], ["B", 0.687, 0.2235, 0.6854], ["O", 0.5302, 0.014, 0.6262], ["O", 0.9337, 0.6148, 0.7149], ["O", 0.4986, 0.0075, 0.9618], ["B", 0.9427, 0.3026, 0.6879], ["O", 0.4352, 0.6741, 0.8452], ["B", 0.2734, 0.2419, 0.9412], ["O", 0.1921, 0.8083, 0.6279], ["O", 0.9989, 0.2497, 0.7125], ["O", 0.5341, 0.8751, 0.6656], ["O", 0.0527, 0.4662, 0.6247], ["O", 0.254, 0.7156, 0.6678], ["O", 0.6512, 0.9762, 0.7477], ["B", 0.2112, 0.2362, 0.6365], ["B", 0.5126, 0.9368, 0.7394], ["B", 0.5041, 0.4653, 0.7409], ["O", 0.5344, 0.5935, 0.9229], ["B", 0.7385, 0.4606, 0.8181], ["B", 0.0695, 0.3717, 0.6392], ["B", 0.5561, 0.4746, 0.7933], ["O", 0.751, 0.1491, 0.963], ["O", 0.911, 0.6338, 0.9621], ["O", 0.7116, 0.5084, 0.8414], ["La", 0.2604, 0.0197, 0.7408], ["B", 0.9127, 0.5237, 0.693], ["O", 0.0967, 0.7322, 0.8264], ["B", 0.8028, 0.9947, 0.6262], ["B", 0.3076, 0.1598, 0.8073], ["O", 0.1573, 0.3204, 0.6252], ["B", 0.4871, 0.453, 0.924], ["O", 0.0761, 0.5412, 0.7961], ["O", 0.3299, 0.2198, 0.9642], ["O", 0.6838, 0.3124, 0.7051], ["O", 0.865, 0.5279, 0.6674], ["O", 0.7985, 0.2053, 0.6824], ["B", 0.361, 0.3007, 0.8528], ["B", 0.6172, 0.9537, 0.8534], ["B", 0.5817, 0.1478, 0.6395], ["O", 0.4887, 0.3852, 0.8635], ["O", 0.2306, 0.2236, 0.8016], ["O", 0.4462, 0.0856, 0.8686], ["O", 0.5742, 0.1486, 0.6681], ["O", 0.6503, 0.5223, 0.6636], ["B", 0.0114, 0.0476, 0.9368], ["O", 0.64, 0.8553, 0.8657], ["B", 0.4123, 0.7704, 0.8304], ["O", 0.1499, 0.1381, 0.9285], ["O", 0.9601, 0.4326, 0.6995], ["O", 0.507, 0.4955, 0.8181], ["B", 0.5285, 0.5084, 0.6534], ["O", 0.6174, 0.6343, 0.8608], ["B", 0.9037, 0.4015, 0.903], ["O", 0.6099, 0.2133, 0.9349], ["O", 0.1297, 0.3525, 0.9628], ["B", 0.7796, 0.5619, 0.6521], ["B", 0.9299, 0.4466, 0.7945], ["B", 0.0747, 0.558, 0.8702], ["O", 0.4057, 0.4656, 0.7235], ["O", 0.226, 0.6469, 0.7156], ["O", 0.0651, 0.0743, 0.7039], ["O", 0.6068, 0.4476, 0.7291], ["O", 0.1237, 0.5412, 0.8448], ["O", 0.2534, 0.8491, 0.9662], ["B", 0.9364, 0.5415, 0.9487], ["B", 0.5984, 0.32, 0.7248], ["O", 0.3084, 0.2195, 0.6237], ["B", 0.1859, 0.2422, 0.7745], ["O", 0.8978, 0.9523, 0.6235], ["O", 0.5036, 0.5342, 0.6272], ["O", 0.0915, 0.8884, 0.8603], ["O", 0.6999, 0.0902, 0.8601], ["B", 0.3808, 0.3981, 0.6976], ["O", 0.3545, 0.1836, 0.8361], ["O", 0.0325, 0.4561, 0.8902], ["O", 0.8535, 0.4469, 0.817], ["O", 0.337, 0.9724, 0.9234], ["O", 0.881, 0.4755, 0.9237], ["O", 0.728, 0.0486, 0.9077], ["O", 0.2454, 0.3056, 0.8558], ["O", 0.3452, 0.3601, 0.9251], ["O", 0.4937, 0.4857, 0.7692], ["O", 0.4799, 0.9105, 0.7113], ["B", 0.5991, 0.7092, 0.9395], ["O", 0.5779, 0.6974, 0.968], ["O", 0.9724, 0.9953, 0.9625], ["O", 0.5141, 0.2103, 0.7411], ["O", 0.1731, 0.1607, 0.7535], ["O", 0.3011, 0.2527, 0.6992], ["O", 0.1462, 0.1642, 0.6599], ["O", 0.4311, 0.946, 0.7585], ["O", 0.8746, 0.3606, 0.7724], ["B", 0.5656, 0.7173, 0.8581], ["La", 0.0858, 0.4652, 0.7428], ["B", 0.4797, 0.1549, 0.8451], ["O", 0.8251, 0.6268, 0.6275], ["B", 0.7415, 0.9704, 0.7282], ["B", 0.7466, 0.1412, 0.8868], ["B", 0.5683, 0.8983, 0.6924], ["O", 0.0337, 0.3252, 0.6651], ["O", 0.8, 0.2791, 0.8925], ["B", 0.083, 0.7681, 0.8533], ["B", 0.3532, 0.9408, 0.949], ["O", 0.0555, 0.8147, 0.7441], ["O", 0.2726, 0.6026, 0.9614], ["La", 0.6037, 0.1625, 0.7819], ["B", 0.775, 0.9622, 0.9168], ["O", 0.827, 0.1271, 0.6239], ["O", 0.2978, 0.7123, 0.8138], ["O", 0.5131, 0.9098, 0.8325], ["O", 0.0217, 0.4948, 0.9627], ["B", 0.984, 0.1188, 0.7172], ["O", 0.6528, 0.3929, 0.9676], ["B", 0.5302, 0.8821, 0.637], ["O", 0.6598, 0.44, 0.793], ["O", 0.5805, 0.2047, 0.8264], ["La", 0.2446, 0.0412, 0.89]]}, "structure_after_r2scan": {"lattice_angstrom": [[9.567, 5.524, 0.0], [-9.567, 5.524, 0.0], [0.0, 0.0, 47.688]], "sites_fractional": [["Ga", 0.0123, 0.4961, 0.5903], ["Ga", 0.1731, 0.8334, 0.5903], ["Ga", 0.9923, 0.9958, 0.5883], ["Ga", 0.1699, 0.3343, 0.5863], ["Ga", 0.3424, 0.6776, 0.5894], ["Ga", 0.3333, 0.1727, 0.588], ["Ga", 0.5059, 0.5047, 0.5894], ["Ga", 0.6681, 0.8346, 0.5858], ["Ga", 0.5073, 0.0069, 0.5876], ["Ga", 0.6687, 0.3303, 0.5883], ["Ga", 0.836, 0.6653, 0.5893], ["Ga", 0.8359, 0.166, 0.5862], ["N", 0.1717, 0.667, 0.5757], ["N", 0.3376, 0.005, 0.5764], ["N", 0.1622, 0.1632, 0.5743], ["N", 0.3375, 0.5064, 0.576], ["N", 0.503, 0.8384, 0.5738], ["N", 0.5041, 0.3378, 0.5753], ["N", 0.6709, 0.6692, 0.5746], ["N", 0.8322, 0.9987, 0.572], ["N", 0.6711, 0.168, 0.5734], ["N", 0.8414, 0.4978, 0.577], ["N", 0.0055, 0.8333, 0.5767], ["N", 0.0026, 0.3309, 0.5738], ["Ga", 0.1672, 0.6664, 0.5346], ["Ga", 0.3336, 0.0005, 0.5346], ["Ga", 0.1652, 0.1655, 0.5337], ["Ga", 0.3345, 0.5018, 0.5344], ["Ga", 0.5002, 0.8339, 0.5334], ["Ga", 0.5008, 0.3344, 0.5343], ["Ga", 0.6674, 0.6669, 0.534], ["Ga", 0.8334, 0.0001, 0.5326], ["Ga", 0.6672, 0.1668, 0.5333], ["Ga", 0.835, 0.4995, 0.5351], ["Ga", 0.0009, 0.8334, 0.535], ["Ga", 1.0, 0.3333, 0.5335], ["N", 0.0, 0.5, 0.5205], ["N", 0.1667, 0.8333, 0.5205], ["N", 0.0, 0.0, 0.5205], ["N", 0.1667, 0.3333, 0.5205], ["N", 0.3333, 0.6667, 0.5205], ["N", 0.3333, 0.1667, 0.5205], ["N", 0.5, 0.5, 0.5205], ["N", 0.6667, 0.8333, 0.5205], ["N", 0.5, 0.0, 0.5205], ["N", 0.6667, 0.3333, 0.5205], ["N", 0.8333, 0.6667, 0.5205], ["N", 0.8333, 0.1667, 0.5205], ["Ga", 0.0, 0.5, 0.4794], ["Ga", 0.1667, 0.8333, 0.4794], ["Ga", 0.0, 0.0, 0.4794], ["Ga", 0.1667, 0.3333, 0.4794], ["Ga", 0.3333, 0.6667, 0.4794], ["Ga", 0.3333, 0.1667, 0.4794], ["Ga", 0.5, 0.5, 0.4794], ["Ga", 0.6667, 0.8333, 0.4794], ["Ga", 0.5, 0.0, 0.4794], ["Ga", 0.6667, 0.3333, 0.4794], ["Ga", 0.8333, 0.6667, 0.4794], ["Ga", 0.8333, 0.1667, 0.4794], ["N", 0.1667, 0.6667, 0.466], ["N", 0.3333, 1.0, 0.466], ["N", 0.1667, 0.1667, 0.466], ["N", 0.3333, 0.5, 0.466], ["N", 0.5, 0.8333, 0.466], ["N", 0.5, 0.3333, 0.466], ["N", 0.6667, 0.6667, 0.466], ["N", 0.8333, 1.0, 0.466], ["N", 0.6667, 0.1667, 0.466], ["N", 0.8333, 0.5, 0.466], ["N", 0.0, 0.8333, 0.466], ["N", 1.0, 0.3333, 0.466], ["Ga", 0.1667, 0.6667, 0.425], ["Ga", 0.3333, 1.0, 0.425], ["Ga", 0.1667, 0.1667, 0.425], ["Ga", 0.3333, 0.5, 0.425], ["Ga", 0.5, 0.8333, 0.425], ["Ga", 0.5, 0.3333, 0.425], ["Ga", 0.6667, 0.6667, 0.425], ["Ga", 0.8333, 1.0, 0.425], ["Ga", 0.6667, 0.1667, 0.425], ["Ga", 0.8333, 0.5, 0.425], ["Ga", 0.0, 0.8333, 0.425], ["Ga", 1.0, 0.3333, 0.425], ["N", 0.0, 0.5, 0.4115], ["N", 0.1667, 0.8333, 0.4115], ["N", 0.0, 0.0, 0.4115], ["N", 0.1667, 0.3333, 0.4115], ["N", 0.3333, 0.6667, 0.4115], ["N", 0.3333, 0.1667, 0.4115], ["N", 0.5, 0.5, 0.4115], ["N", 0.6667, 0.8333, 0.4115], ["N", 0.5, 0.0, 0.4115], ["N", 0.6667, 0.3333, 0.4115], ["N", 0.8333, 0.6667, 0.4115], ["N", 0.8333, 0.1667, 0.4115], ["Ga", 0.0, 0.5, 0.3705], ["Ga", 0.1667, 0.8333, 0.3705], ["Ga", 0.0, 0.0, 0.3705], ["Ga", 0.1667, 0.3333, 0.3705], ["Ga", 0.3333, 0.6667, 0.3705], ["Ga", 0.3333, 0.1667, 0.3705], ["Ga", 0.5, 0.5, 0.3705], ["Ga", 0.6667, 0.8333, 0.3705], ["Ga", 0.5, 0.0, 0.3705], ["Ga", 0.6667, 0.3333, 0.3705], ["Ga", 0.8333, 0.6667, 0.3705], ["Ga", 0.8333, 0.1667, 0.3705], ["N", 0.1667, 0.6667, 0.3571], ["N", 0.3333, 1.0, 0.3571], ["N", 0.1667, 0.1667, 0.3571], ["N", 0.3333, 0.5, 0.3571], ["N", 0.5, 0.8333, 0.3571], ["N", 0.5, 0.3333, 0.3571], ["N", 0.6667, 0.6667, 0.3571], ["N", 0.8333, 1.0, 0.3571], ["N", 0.6667, 0.1667, 0.3571], ["N", 0.8333, 0.5, 0.3571], ["N", 0.0, 0.8333, 0.3571], ["N", 1.0, 0.3333, 0.3571], ["H", 0.3333, 1.0, 0.3357], ["H", 0.1667, 0.1667, 0.3357], ["H", 0.3333, 0.5, 0.3357], ["H", 0.5, 0.8333, 0.3357], ["H", 0.6667, 0.6667, 0.3357], ["H", 0.6667, 0.1667, 0.3357], ["H", 0.8333, 0.5, 0.3357], ["H", 0.0, 0.8333, 0.3357], ["H", 1.0, 0.3333, 0.3357], ["Ga", 0.998, 0.4979, 0.0028], ["Ga", 0.1709, 0.8361, 0.9992], ["Ga", 0.9963, 1.0, 0.0001], ["Ga", 0.162, 0.3309, 0.9994], ["Ga", 0.3295, 0.6644, 0.9982], ["Ga", 0.3302, 0.1763, 0.0012], ["Ga", 0.4994, 0.4957, 0.0032], ["Ga", 0.6621, 0.8244, 0.9977], ["Ga", 0.494, 0.998, 0.0015], ["Ga", 0.6639, 0.3345, 0.0024], ["Ga", 0.8434, 0.6598, 0.9974], ["Ga", 0.8192, 0.1583, 0.9988], ["N", 0.1659, 0.6674, 0.014], ["N", 0.3325, 0.0082, 0.0137], ["N", 0.1599, 0.1666, 0.0141], ["N", 0.3329, 0.4989, 0.0129], ["N", 0.4963, 0.8298, 0.012], ["N", 0.4985, 0.3329, 0.016], ["N", 0.6732, 0.6617, 0.0121], ["N", 0.8245, 0.9939, 0.0123], ["N", 0.6595, 0.1654, 0.0144], ["N", 0.8335, 0.4967, 0.015], ["N", 0.0012, 0.834, 0.0119], ["N", 0.9907, 0.3251, 0.0132], ["Ga", 0.1672, 0.6675, 0.0545], ["Ga", 0.3331, 0.0014, 0.0545], ["Ga", 0.1655, 0.1668, 0.0546], ["Ga", 0.3327, 0.5, 0.0543], ["Ga", 0.4994, 0.8322, 0.0537], ["Ga", 0.4998, 0.3329, 0.0558], ["Ga", 0.669, 0.6667, 0.0538], ["Ga", 0.8317, 0.9992, 0.0537], ["Ga", 0.6662, 0.1668, 0.0548], ["Ga", 0.8335, 0.5004, 0.0551], ["Ga", 0.0003, 0.8332, 0.0535], ["Ga", 0.9981, 0.3314, 0.0542], ["N", 0.0, 0.5, 0.0679], ["N", 0.1667, 0.8333, 0.0679], ["N", 0.0, 0.0, 0.0679], ["N", 0.1667, 0.3333, 0.0679], ["N", 0.3333, 0.6667, 0.0679], ["N", 0.3333, 0.1667, 0.0679], ["N", 0.5, 0.5, 0.0679], ["N", 0.6667, 0.8333, 0.0679], ["N", 0.5, 0.0, 0.0679], ["N", 0.6667, 0.3333, 0.0679], ["N", 0.8333, 0.6667, 0.0679], ["N", 0.8333, 0.1667, 0.0679], ["Ga", 0.0, 0.5, 0.1089], ["Ga", 0.1667, 0.8333, 0.1089], ["Ga", 0.0, 0.0, 0.1089], ["Ga", 0.1667, 0.3333, 0.1089], ["Ga", 0.3333, 0.6667, 0.1089], ["Ga", 0.3333, 0.1667, 0.1089], ["Ga", 0.5, 0.5, 0.1089], ["Ga", 0.6667, 0.8333, 0.1089], ["Ga", 0.5, 0.0, 0.1089], ["Ga", 0.6667, 0.3333, 0.1089], ["Ga", 0.8333, 0.6667, 0.1089], ["Ga", 0.8333, 0.1667, 0.1089], ["N", 0.1667, 0.6667, 0.1223], ["N", 0.3333, 1.0, 0.1223], ["N", 0.1667, 0.1667, 0.1223], ["N", 0.3333, 0.5, 0.1223], ["N", 0.5, 0.8333, 0.1223], ["N", 0.5, 0.3333, 0.1223], ["N", 0.6667, 0.6667, 0.1223], ["N", 0.8333, 1.0, 0.1223], ["N", 0.6667, 0.1667, 0.1223], ["N", 0.8333, 0.5, 0.1223], ["N", 0.0, 0.8333, 0.1223], ["N", 1.0, 0.3333, 0.1223], ["Ga", 0.1667, 0.6667, 0.1634], ["Ga", 0.3333, 1.0, 0.1634], ["Ga", 0.1667, 0.1667, 0.1634], ["Ga", 0.3333, 0.5, 0.1634], ["Ga", 0.5, 0.8333, 0.1634], ["Ga", 0.5, 0.3333, 0.1634], ["Ga", 0.6667, 0.6667, 0.1634], ["Ga", 0.8333, 1.0, 0.1634], ["Ga", 0.6667, 0.1667, 0.1634], ["Ga", 0.8333, 0.5, 0.1634], ["Ga", 0.0, 0.8333, 0.1634], ["Ga", 1.0, 0.3333, 0.1634], ["N", 0.0, 0.5, 0.1768], ["N", 0.1667, 0.8333, 0.1768], ["N", 0.0, 0.0, 0.1768], ["N", 0.1667, 0.3333, 0.1768], ["N", 0.3333, 0.6667, 0.1768], ["N", 0.3333, 0.1667, 0.1768], ["N", 0.5, 0.5, 0.1768], ["N", 0.6667, 0.8333, 0.1768], ["N", 0.5, 0.0, 0.1768], ["N", 0.6667, 0.3333, 0.1768], ["N", 0.8333, 0.6667, 0.1768], ["N", 0.8333, 0.1667, 0.1768], ["Ga", 0.0, 0.5, 0.2178], ["Ga", 0.1667, 0.8333, 0.2178], ["Ga", 0.0, 0.0, 0.2178], ["Ga", 0.1667, 0.3333, 0.2178], ["Ga", 0.3333, 0.6667, 0.2178], ["Ga", 0.3333, 0.1667, 0.2178], ["Ga", 0.5, 0.5, 0.2178], ["Ga", 0.6667, 0.8333, 0.2178], ["Ga", 0.5, 0.0, 0.2178], ["Ga", 0.6667, 0.3333, 0.2178], ["Ga", 0.8333, 0.6667, 0.2178], ["Ga", 0.8333, 0.1667, 0.2178], ["N", 0.1667, 0.6667, 0.2313], ["N", 0.3333, 1.0, 0.2313], ["N", 0.1667, 0.1667, 0.2313], ["N", 0.3333, 0.5, 0.2313], ["N", 0.5, 0.8333, 0.2313], ["N", 0.5, 0.3333, 0.2313], ["N", 0.6667, 0.6667, 0.2313], ["N", 0.8333, 1.0, 0.2313], ["N", 0.6667, 0.1667, 0.2313], ["N", 0.8333, 0.5, 0.2313], ["N", 0.0, 0.8333, 0.2313], ["N", 1.0, 0.3333, 0.2313], ["H", 0.3333, 1.0, 0.2527], ["H", 0.1667, 0.1667, 0.2527], ["H", 0.3333, 0.5, 0.2527], ["H", 0.5, 0.8333, 0.2527], ["H", 0.6667, 0.6667, 0.2527], ["H", 0.6667, 0.1667, 0.2527], ["H", 0.8333, 0.5, 0.2527], ["H", 0.0, 0.8333, 0.2527], ["H", 1.0, 0.3333, 0.2527], ["O", 0.1804, 0.4397, 0.7695], ["B", 0.1679, 0.7321, 0.8159], ["O", 0.3548, 0.1709, 0.7852], ["O", 0.5898, 0.3993, 0.9204], ["O", 0.7221, 0.8592, 0.9211], ["O", 0.6664, 0.8906, 0.6243], ["O", 0.9475, 0.0637, 0.9158], ["B", 0.247, 0.7855, 0.6959], ["O", 0.4064, 0.4475, 0.6703], ["O", 0.0548, 0.7392, 0.8689], ["B", 0.6244, 0.3343, 0.9404], ["B", 0.1523, 0.4953, 0.9596], ["B", 0.6251, 0.1175, 0.9516], ["O", 0.1858, 0.8725, 0.6979], ["O", 0.4017, 0.781, 0.6274], ["O", 0.6411, 0.2804, 0.6252], ["B", 0.2867, 0.7862, 0.6421], ["La", 0.2749, 0.5356, 0.8136], ["O", 0.8847, 0.1143, 0.7417], ["O", 0.7182, 0.9767, 0.7058], ["B", 0.0656, 0.8032, 0.7154], ["B", 0.1525, 0.187, 0.6888], ["B", 0.5904, 0.5699, 0.8454], ["B", 0.7281, 0.2644, 0.6852], ["O", 0.5456, 0.0295, 0.6279], ["O", 0.9634, 0.6686, 0.7079], ["O", 0.4873, 0.0097, 0.9612], ["B", 0.9874, 0.3542, 0.689], ["O", 0.4695, 0.7644, 0.8323], ["B", 0.2969, 0.2837, 0.9428], ["O", 0.1982, 0.8122, 0.6276], ["O", 0.0301, 0.3254, 0.7169], ["O", 0.565, 0.8946, 0.667], ["O", 0.0787, 0.4718, 0.625], ["O", 0.2858, 0.7644, 0.6697], ["O", 0.6504, 0.0396, 0.7483], ["B", 0.216, 0.2238, 0.6382], ["B", 0.5139, 0.9892, 0.7375], ["B", 0.548, 0.5123, 0.7387], ["O", 0.5857, 0.6136, 0.9224], ["B", 0.7624, 0.5373, 0.8198], ["B", 0.1004, 0.3827, 0.6408], ["B", 0.5868, 0.5448, 0.7914], ["O", 0.7377, 0.12, 0.9631], ["O", 0.9149, 0.6467, 0.9627], ["O", 0.7184, 0.5708, 0.8428], ["La", 0.2647, 0.0726, 0.7391], ["B", 0.9434, 0.5723, 0.6869], ["O", 0.1122, 0.8188, 0.8214], ["B", 0.8155, 0.0041, 0.6267], ["B", 0.3126, 0.2358, 0.8024], ["O", 0.1695, 0.315, 0.6263], ["B", 0.52, 0.4727, 0.9227], ["O", 0.0912, 0.6197, 0.7939], ["O", 0.3474, 0.2815, 0.9687], ["O", 0.7223, 0.3516, 0.7053], ["O", 0.8719, 0.5562, 0.6633], ["O", 0.8453, 0.2589, 0.6812], ["B", 0.3619, 0.3726, 0.8487], ["B", 0.646, 0.0361, 0.8468], ["B", 0.6058, 0.1664, 0.6407], ["O", 0.4875, 0.4484, 0.8612], ["O", 0.2403, 0.3017, 0.7948], ["O", 0.4445, 0.1534, 0.8641], ["O", 0.6125, 0.1751, 0.6693], ["O", 0.6443, 0.5251, 0.6633], ["B", 0.0332, 0.0854, 0.9382], ["O", 0.6781, 0.9354, 0.8533], ["B", 0.4406, 0.8648, 0.8216], ["O", 0.176, 0.1722, 0.9314], ["O", 0.0076, 0.4965, 0.6926], ["O", 0.5231, 0.5576, 0.815], ["B", 0.521, 0.5058, 0.6524], ["O", 0.6151, 0.6994, 0.8573], ["B", 0.929, 0.4505, 0.8987], ["O", 0.6232, 0.2126, 0.934], ["O", 0.1338, 0.3652, 0.9623], ["B", 0.7733, 0.578, 0.6504], ["B", 0.9458, 0.5188, 0.7968], ["B", 0.0775, 0.632, 0.8628], ["O", 0.4458, 0.4897, 0.72], ["O", 0.2466, 0.7147, 0.7185], ["O", 0.0389, 0.1174, 0.7051], ["O", 0.6593, 0.4987, 0.7301], ["O", 0.1652, 0.6467, 0.8409], ["O", 0.2352, 0.8647, 0.9634], ["B", 0.9498, 0.5655, 0.9477], ["B", 0.6309, 0.366, 0.7225], ["O", 0.3074, 0.1998, 0.6246], ["B", 0.1786, 0.3168, 0.7697], ["O", 0.9119, 0.9642, 0.6238], ["O", 0.4965, 0.5332, 0.6262], ["O", 0.0938, 0.962, 0.8566], ["O", 0.7172, 0.1624, 0.8599], ["B", 0.3833, 0.406, 0.6974], ["O", 0.3549, 0.2559, 0.8314], ["O", 0.0231, 0.5107, 0.8776], ["O", 0.883, 0.5321, 0.8205], ["O", 0.3382, 0.9978, 0.9222], ["O", 0.9223, 0.5303, 0.9204], ["O", 0.7424, 0.0648, 0.9023], ["O", 0.2534, 0.3906, 0.849], ["O", 0.3745, 0.3909, 0.9246], ["O", 0.5304, 0.5471, 0.7657], ["O", 0.4927, 0.9517, 0.7095], ["B", 0.6389, 0.7403, 0.9358], ["O", 0.6066, 0.7428, 0.9633], ["O", 0.9871, 0.0222, 0.9628], ["O", 0.5253, 0.2563, 0.7358], ["O", 0.1256, 0.2151, 0.7505], ["O", 0.2801, 0.2701, 0.7032], ["O", 0.1529, 0.1546, 0.6618], ["O", 0.4247, 0.9976, 0.7548], ["O", 0.8794, 0.4198, 0.7772], ["B", 0.5908, 0.7966, 0.8478], ["La", 0.0727, 0.5377, 0.7417], ["B", 0.4781, 0.2266, 0.8408], ["O", 0.803, 0.6452, 0.6259], ["B", 0.7558, 0.0433, 0.7312], ["B", 0.7731, 0.1814, 0.8867], ["B", 0.5918, 0.942, 0.6935], ["O", 0.083, 0.3542, 0.6681], ["O", 0.8463, 0.3092, 0.8989], ["B", 0.0833, 0.8418, 0.8482], ["B", 0.3437, 0.954, 0.9474], ["O", 0.0626, 0.8634, 0.7391], ["O", 0.2737, 0.6156, 0.9615], ["La", 0.6101, 0.2182, 0.7801], ["B", 0.8025, 0.9947, 0.9137], ["O", 0.8387, 0.1364, 0.6244], ["O", 0.3195, 0.8144, 0.8073], ["O", 0.5423, 0.0044, 0.826], ["O", 0.0217, 0.5031, 0.9623], ["B", 0.0172, 0.1943, 0.7277], ["O", 0.6574, 0.3888, 0.9667], ["B", 0.5472, 0.8972, 0.6387], ["O", 0.6989, 0.5246, 0.7933], ["O", 0.5826, 0.2775, 0.8229], ["La", 0.249, 0.0809, 0.8891]]}, "definitions": "The barrier for holes is the channel's valence edge less the insulator's, and that for electrons is the insulator's conduction edge less the channel's. By our own rule, the glass's valence edge passes over one filled level for every 20 anions, which in oxides usually puts it 0.2 to 0.7 eV under the highest, and with nitrogen can put it further. Its conduction edge passes over up to as many empty levels that are spread over fewer than ten atoms.", "run_times": ["r²SCAN and HSE06 on the channel's crystal (4 atoms): 11 s on 16 vCPUs (Intel Xeon).", "melt, quench and vibrations of the glass with PET-MAD, 6 runs (125 atoms): 1,026 to 1,188 s each on 4 vCPUs (Intel Xeon).", "r²SCAN relaxation of the glass in the DFT code, 6 runs (125 atoms): 302 to 1,343 s each on 16 vCPUs (AMD EPYC, Intel Xeon).", "levels of the glass in the DFT code, once with HSE06 and twice with dielectric-dependent PBE0, 6 runs (125 atoms): 295 to 780 s each on 16 vCPUs (Intel Xeon).", "melt and quench of the insulator on the channel with PET-MAD, 10 runs (307 atoms): 1,076 to 1,894 s each on 16 vCPUs (AMD EPYC, Intel Xeon).", "r²SCAN relaxation of the stack in the DFT code, 10 runs (397 atoms): 549 to 1,030 s each on 16 vCPUs (Intel Xeon)."]}